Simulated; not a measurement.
{"formula": "YSc5Rh4", "space_group": "P4/mmm", "property": "electric field gradients and quadrupole couplings", "method": {"name": "r²SCAN", "program": "our DFT code", "known_error": "In our tests on 74 crystals, 83 quadrupole couplings of various elements lay typically 10% from the measured ones, and within 25% four times in five, though small ones can be far off."}, "notes": ["The gradients are for atoms at rest. Vzz is the tensor's principal value of largest size. A coupling is the size of eQVzz/h, for the isotope's tabulated quadrupole moment Q (Stone, IAEA, INDC(NDS)-0833, 2021). A site's number counts its element's sites in the structure's order."], "caution": "Some of these results are doubtful; see the notes after them.", "structure": {"cell": {"a": 3.204, "c": 18.523}, "sites": [["Y", "1a", 0, 0, 0], ["Sc", "1d", 0.5, 0.5, 0.5], ["Sc", "2h", 0.5, 0.5, 0.1514], ["Sc", "2h", 0.5, 0.5, 0.3254], ["Rh", "2g", 0, 0, 0.2357], ["Rh", "2g", 0, 0, 0.4124]], "relaxed_in": "r²SCAN", "starting_structure": "a calculated one from the Alexandria database"}, "values": {"sites": {"Y": {"Vzz_1e21_V_per_m2": -9.44, "asymmetry": 0.0}, "Sc1": {"Vzz_1e21_V_per_m2": -0.46, "asymmetry": 0.0, "Vzz_axis": "along c", "isotope": "45Sc", "quadrupole_coupling_size_MHz": 2.47, "highest_NQR_line_MHz": 0.528}, "Sc2": {"Vzz_1e21_V_per_m2": -1.68, "asymmetry": 0.0, "Vzz_axis": "along c", "isotope": "45Sc", "quadrupole_coupling_size_MHz": 8.93, "highest_NQR_line_MHz": 1.91}, "Sc3": {"Vzz_1e21_V_per_m2": -0.48, "asymmetry": 0.0, "Vzz_axis": "along c", "isotope": "45Sc", "quadrupole_coupling_size_MHz": 2.53, "highest_NQR_line_MHz": 0.542}, "Rh1": {"Vzz_1e21_V_per_m2": 1.16, "asymmetry": 0.0}, "Rh2": {"Vzz_1e21_V_per_m2": 0.74, "asymmetry": 0.0}}}, "ground_state": {"method": "r²SCAN", "program": "our DFT code", "energy_above_hull_meV_per_atom": 43, "magnetic_order": "none"}, "repeats": [{"of": "a calculation of field gradients", "report": ["Electric field gradients at Sc, by VASP in r²SCAN, for the crystal at rest. Vzz is the tensor's principal value of largest size, in 10²¹ V/m², and η its asymmetry. C_Q is the size of eQVzz/h, for ⁴⁵Sc, which has spin 7/2 and Q = −220 mb. Every atom is held where it was in our DFT code's calculation of the field gradients.", "Sc1: Vzz = −0.48 along c and η = 0, so ⁴⁵Sc has C_Q = 2.53 MHz and its highest NQR line at 0.543 MHz.", "Sc2: Vzz = −1.74 along c and η = 0, so ⁴⁵Sc has C_Q = 9.28 MHz and its highest NQR line at 1.99 MHz.", "Sc3: Vzz = −0.50 along c and η = 0, so ⁴⁵Sc has C_Q = 2.67 MHz and its highest NQR line at 0.573 MHz.", "Of these sites Sc2 counts, since its gradient is the largest.", "Vzz at other sites: Y −8.94, Rh1 +1.18, Rh2 +0.81.", "In our tests in r²SCAN, gradients of over 10²¹ V/m² differed between the two codes by 2.5% in the median, and by 14% or more at one site in ten.", "The number of sites follows from the structure, which the repeat holds, so it isn't checked."]}], "notes_on_the_results": {"notes": ["At Y, Rh1 and Rh2, a coarser mesh of k-points may change the gradient by up to a quarter, or by 0.04 × 10²¹ V/m² where it is small."]}, "run_times": {"this_property": ["Our DFT code, r²SCAN single point with electric field gradients (10 atoms, 1,944 k-points): 15 s on 16 vCPUs (AMD EPYC).", "Our DFT code, r²SCAN single point with electric field gradients (10 atoms, 968 k-points): 53 s on 4 vCPUs (Intel Xeon).", "Together these used 7.5 vCPU-minutes."]}}